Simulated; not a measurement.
{"formula": "FeRu2Ir6", "space_group": "C2/m", "property": "altermagnetism and spin splitting", "method": {"name": "r²SCAN", "program": "dft", "known_error": "Its classing of a given order agreed with a second analysis for all 137 antiferromagnets in our tests, so it is as sure as the calculated order and structure."}, "notes": ["The values leave out spin–orbit coupling.", "The remaining notes are on the crystal's structure and ground state.", "r²SCAN puts the magnetic metals Cr, Fe and Co too low in energy beside many of their compounds, so one that has been made can seem unstable, most of all where that element is among its competing phases.", "r²SCAN can give a metal moments that are too large, or that the real one lacks, and can choose the wrong order."], "values": {"is_altermagnet": false, "largest_spin_moment_within_a_sphere_μB": 3.08}, "structure": {"cell": {"a": 11.427, "b": 3.815, "c": 6.03, "beta": 108.34}, "sites": [["Fe", "2a", 0, 0, 0], ["Ru", "4i", 0.4432, 0, 0.6629], ["Ir", "4i", 0.1081, 0, 0.6636], ["Ir", "4i", 0.2192, 0, 0.3325], ["Ir", "4i", 0.3345, 0, 0.0024]], "relaxed_in": "r²SCAN", "starting_structure": "a calculated one from the Alexandria database"}, "ground_state": {"method": "r²SCAN", "program": "dft", "energy_above_hull_meV_per_atom": 51, "magnetic_order": "antiferromagnetic"}, "notes_on_the_results": {"notes": ["In the calculated order, spins are parallel out to 3.82 Å, and opposed in 1/3 of the Fe–Fe pairs at 6.03 Å and in all at 7.14 Å. The real crystal's pattern can be another.", "It isn't an altermagnet, since a translation takes one spin's atoms to the other's, which makes the two spins' bands the same at every k-point. None of the orders that were searched is one."]}}